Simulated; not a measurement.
{"formula": "Ca4AuN2", "space_group": "Cmcm", "property": "relaxed structure and formation energy", "method": {"name": "r²SCAN", "program": "dft", "known_error": "On compounds other than oxides and halides in our tests, it missed measured formation enthalpies by 0.06 eV per atom and volumes by 1.6% on average. Its competing phases and elements may have used any of our builds. Put on one zero, their energies agreed within 0.13 meV per atom in nine of ten, but about one magnetic run in fifty ended in another state."}, "notes": ["A learned potential took the relaxation's first steps, and DFT finished it. No distortion of lower symmetry was looked for, except any that an order of spins or orbitals brings, so the crystal may be unstable against one.", "The values with spin–orbit coupling rest on a further run, with no atom moved. All the others leave it out.", "The hull is built from a list of measured and predicted phases of these elements, in the same method. Most of those were relaxed by a learned potential and then loosely by DFT, which in a few left the potential's cell as it was.", "In our tests the cohesive energies of 22 transition metals missed by 0.4 eV per atom on average, and a compound carries its elements' errors in proportion.", "The states at the Fermi level are averaged over about 0.1 eV.", "A label such as Ca1 counts that element's sites, in the structure's order.", "The formation energy is relative to fcc Ca, fcc Au and N₂ molecules.", "Our list of phases has no other structure of this formula, so none was compared."], "structure": {"cell": {"a": 3.683, "b": 12.137, "c": 12.665}, "sites": [["Ca", "4a", 0, 0, 0], ["Ca", "4c", 0, 0.4249, 0.25], ["Ca", "8f", 0, 0.2583, 0.5971], ["Au", "4c", 0, 0.1188, 0.25], ["N", "8f", 0, 0.3642, 0.066]], "relaxed_in": "r²SCAN", "before_relaxation": {"source": "a calculated one from the Alexandria database", "space_group": "Cmcm", "cell": {"a": 3.698, "b": 12.281, "c": 12.773}, "sites": [["Ca", "4a", 0, 0, 0], ["Ca", "4c", 0, 0.4234, 0.25], ["Ca", "8f", 0, 0.2578, 0.5972], ["Au", "4c", 0, 0.1176, 0.25], ["N", "8f", 0, 0.3639, 0.0659]]}}, "values": {"formation_energy_eV_per_atom": -0.841, "energy_above_hull_meV_per_atom": 83, "cohesive_energy_eV_per_atom": 3.89, "band_gap_eV": 0.0, "states_at_fermi_level_per_eV_per_atom": 0.25, "unenhanced_sommerfeld_coefficient_mJ_per_K2_per_mol_of_atoms": 0.6, "density_g_per_cm3": 4.52, "volume_Å3_per_atom": 20.22, "magnetic_order": "none", "formation_energy_with_spin_orbit_eV_per_atom": -0.841, "band_gap_with_spin_orbit_eV": 0.0, "states_at_fermi_level_with_spin_orbit_per_eV_per_atom": 0.29, "dimensions_of_bonding": 3, "is_polar": false, "nearest_neighbours_Å": {"Ca–N": 2.4, "Ca–Au": 2.99}, "neighbours": {"Ca1": "4 N at 2.61 Å, 2 Ca at 3.37 Å and 2 Au at 3.48 Å [CaN₄ square]", "Ca2": "2 N at 2.44 Å (145° apart) and 2 Au at 2.99 Å", "Ca3": "3 N (2 at 2.40 and 1 at 2.43 Å) and 2 Au at 3.06 Å [CaN₃, with angles of 100 and 101°]", "Au": "8 Ca (2 at 2.99, 4 at 3.06 and 2 at 3.48 Å)", "N": "6 Ca at 2.40 to 2.61 Å [NCa₆ octahedron, angles 79 to 100°]"}, "shortest_distances_of_other_pairs_Å": {"Ca–Ca": 3.08, "Au–Au": 3.68}, "lowest_mixture_of_other_formulas": [{"formula": "Ca3N2", "space_group": "Ia-3", "share_of_atoms": 0.714, "formation_energy_eV_per_atom": -0.953, "structure_is_from": "the Materials Project"}, {"formula": "CaAu", "space_group": "P2_1/m", "share_of_atoms": 0.286, "formation_energy_eV_per_atom": -0.853, "structure_is_by_analogy": true}], "energy_above_that_mixture_meV_per_atom": 83}, "notes_on_the_results": {"notes": ["Through its 4 N, Ca1 shares edges with 4 Ca, and corners with 12 Ca (Ca–N–Ca 94 to 170°). Through its 2 N, Ca2 shares corners with 10 Ca (Ca–N–Ca 92 to 166°). Through its 3 N, Ca3 shares edges with 3 Ca, and corners with 9 Ca (Ca–N–Ca 92 to 170°). That count leaves out Au.", "No moments survive from a start with parallel spins. The first, coarse run had moments, which died in the relaxation.", "Its electrons could fill whole bands, but these overlap the next by at least 1.02 eV."]}, "run_times": {"relaxation_and_ground_state": ["The learned potential PET-MAD, first guess at the structure, which DFT may not use (14 atoms): 18 s on 4 vCPUs (AMD EPYC).", "r²SCAN single point, 2 runs (14 atoms): 18 s (180 k-points, light settings) and 22 s (40 k-points, spin-polarised) on 4 vCPUs (AMD EPYC).", "r²SCAN single point, 2 runs (14 atoms): 12 s (180 k-points, spin-polarised, light settings) and 14 s (324 k-points) on 16 vCPUs (AMD EPYC).", "r²SCAN relaxation, 2 runs (14 atoms, 180 k-points, spin-polarised, 5 steps): 32 to 33 s each on 16 vCPUs (AMD EPYC).", "r²SCAN single point with band energies (14 atoms, 192 k-points, bands at 147 k-points): 20 s on 16 vCPUs (AMD EPYC).", "r²SCAN single point with density of states (14 atoms, 96 k-points, 768-point k-mesh for the density of states): 11 s on 16 vCPUs (AMD EPYC).", "r²SCAN+SOC single point with density of states (14 atoms, 96 k-points, 768-point k-mesh for the density of states): 53 s on 16 vCPUs (AMD EPYC).", "Together these used 51 vCPU-minutes."]}}